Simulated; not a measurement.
{"formula": "BaSrInGa", "space_group": "Amm2", "property": "plasma frequency and Fermi velocity", "method": {"name": "r²SCAN", "program": "The DFT code and BoltzTraP2 26.3.1", "known_error": "In our tests on 28 metals, its plasma frequencies missed the measured ones by 13% in the median and were mostly too high, most of all in the magnets Fe and FeSn, at 1.7 and 2.6 times the measured."}, "notes": ["BoltzTraP2 interpolated the bands from 240 irreducible k-points. The sums over the Fermi surface are at 300 K, without spin–orbit coupling. The plasma frequency is Drude's, unscreened. All electrons are taken to have one mean free path λ, which isn't calculated. Correlations that make electrons heavier are left out."], "values": {"plasma_frequency_eV": 2.83, "rms_fermi_velocity_1e5_m_per_s": 3.98, "resistivity_times_mean_free_path_1e-16_ohm_m2": 26.5, "lowest_plasma_frequency_eV": 1.05, "highest_plasma_frequency_eV": 4.23, "resistivity_times_mean_free_path_along_best_axis_1e-16_ohm_m2": 12.9, "resistivity_times_mean_free_path_along_worst_axis_1e-16_ohm_m2": 133}, "structure": {"cell": {"a": 4.796, "b": 4.598, "c": 13.053}, "sites": [["Ba", "2a", 0, 0, 0], ["Sr", "2b", 0.5, 0, 0.289], ["In", "2b", 0.5, 0, 0.5926], ["Ga", "2a", 0, 0, 0.72]], "relaxed_in": "r²SCAN", "starting_structure": "a calculated one from the Alexandria database"}, "ground_state": {"method": "r²SCAN", "program": "dft", "energy_above_hull_meV_per_atom": 71, "magnetic_order": "none"}, "notes_on_the_results": {"notes": ["The plasma frequency is 4.23 eV along b, 2.22 along a and 1.05 along c, with a root mean square of 2.83. On their own k-mesh, these sums have 0.69 states per eV and atom at the Fermi level.", "The resistivity times λ is 12.9 × 10⁻¹⁶ Ω m² along b, 36.0 along a and 133 along c, with a harmonic mean of 26.5."]}, "run_times": {"this_property": ["r²SCAN single point with band energies, 3 runs (4 atoms, 324 k-points): from 15 s (bands at 98 k-points) to 21 s (bands at 320 k-points) on 4 vCPUs (AMD EPYC), summing to 53 s.", "BoltzTraP2, band interpolation and Boltzmann transport, 2 runs (4 atoms, 5 bands): 3 s (98 irreducible k-points) and 3 s (240 irreducible k-points) on 4 vCPUs (AMD EPYC).", "Together these used 3.9 vCPU-minutes."]}}